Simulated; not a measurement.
{"formula": "Ba2BN2F", "space_group": "Pnma", "property": "point defect", "of": {"defect": "La on Ba's site", "site": ["Ba", "4c", 0.0287, 0.25, 0.1654]}, "method": {"name": "r²SCAN supercell at one k-point, searched from several starting structures in PBEsol, corrected for its size, and set against HSE06's band edges", "program": "VASP 6.6.1, with our DFT code for the band edges and the permittivity, and pydefect 0.10.1 for the correction"}, "notes": ["Charges from +1 to −1 were calculated, in a supercell of 72 atoms whose images lie 10.5 Å apart. There, at one mean-value k-point, away from Γ, VASP relaxed twelve defect structures with PBEsol, and then, with r²SCAN, the best at each charge that the defect held. A relaxation stops, often at its first step in the second functional, once it is predicted to gain under 4 meV more in the first or 8 meV in the second, and that gain is counted. One that runs out of steps may have up to 50 meV left. The size correction (after Kumagai and Oba) uses a static permittivity of 12.8 to 13.0 by axis. Of two sites it is on the one that is lowest at a charge of +1, by 0.37 eV in PBEsol. Its other charges were started only there, and on another site its levels may differ.", "Where La has a partly filled d or f shell, its levels are less sure, since r²SCAN misplaces such a shell.", "This La has its usual valence at a charge of +1, so at −1 the last electrons may be trapped on the host's atoms beside it. Only the nearest neighbours are listed, so longer bonds may be left out. HSE06 often makes so wide a gap too narrow, by a few tenths of an eV or, in the widest, by over 2 eV, so levels may lie further from one edge or both than is given, and one just inside the true gap may be missed. The edges' error also passes into the formation energies of charged states, and of those with a shallow or localised carrier.", "The remaining notes are on the crystal's structure and ground state.", "The gap in r²SCAN is typically 20 to 30% too narrow, by our tests."], "caution": "Some of these results are doubtful; see the notes after them.", "structure": {"cell": {"a": 10.607, "b": 4.192, "c": 10.536}, "sites": [["Ba", "4c", 0.0287, 0.25, 0.1654], ["Ba", "4c", 0.1777, 0.25, 0.5144], ["B", "4c", 0.2226, 0.25, 0.8299], ["N", "4c", 0.1422, 0.25, 0.9293], ["N", "4c", 0.3111, 0.25, 0.7397], ["F", "4c", 0.4495, 0.25, 0.0949]], "relaxed_in": "r²SCAN", "starting_structure": "a guess, made by putting other elements into another crystal's structure, and relaxing or resizing it with learned potentials"}, "values": {"host_band_gap_eV": 3.69, "stable_charges": null, "transition_levels": [{"charges": "+1/0", "above_valence_band_eV": null, "below_conduction_band_eV": null}], "formation_energy_with_fermi_level_at_valence_band_top_eV": {"+1": -2.42, "0": null}, "formation_energy_with_fermi_level_in_mid_gap_eV": -0.58, "growth_for_these_energies": {"favours_the_defect": "most", "chemical_potentials_from_elements_at_0_K_eV": {"La": -0.84, "Ba": 0.0}, "in_equilibrium_with": ["solid BaF₂ from the Materials Project", "solid La₃B₂N₄ from the Materials Project"]}}, "ground_state": {"method": "r²SCAN", "program": "our DFT code", "energy_above_hull_meV_per_atom": 0, "magnetic_order": "none"}, "notes_on_the_results": {"notes": ["Aligned by the mean electrostatic potential, HSE06's valence-band top lies 0.48 eV below r²SCAN's, and its conduction-band bottom 0.32 eV above r²SCAN's, whose gap is 2.89 eV with the supercell's settings. Unless it is said below, a deep level stays put while those edges move, so its depth changes by that edge's shift.", "The level (+1/0) isn't settled: at a charge of 0, the search for a trapped electron found only one that has at most a quarter of its orbital on any one atom, and whose depth this method can't give. Such a carrier can still be a small polaron that one atom shares with its neighbours. By r²SCAN or r²SCAN+rVV10, with the self-interaction taken out, most that we examined had over two thirds of their orbital on seven atoms. Whatever that state's energy, the charges +1 and −1 cross 3.49 eV above the valence-band top and 0.20 eV below the conduction-band bottom, so the donor level is at least that deep.", "At a charge of +1, it has 5 N at 2.49 to 2.64 Å and 1 F at 2.55 Å, where Ba had 1 F at 2.66 Å and 5 N at 2.76 to 2.95 Å. At a charge of −1, it has 5 N at 2.54 to 2.78 Å, 1 F at 2.55 Å and 1 B at 2.90 Å, where Ba had 1 F at 2.66 Å and 5 N at 2.76 to 2.95 Å.", "These further numbers aren't settled. At a charge of 0 the search for a trapped electron found one that is bound by 0.64 eV, but only 17% of it lies on its leading atom. The distortion that traps the electron costs 1.29 eV, so that its light would peak at 1.76 eV.", "Whether a charge more negative than 0 is stable isn't known, since that turns on an energy that this method can't give.", "These numbers aren't settled, and are only for information. The charges that came out stable are +1 and −1. With the Fermi level at the valence-band top, the formation energy came out at 1.20 eV or less at a charge of 0 and 4.55 eV at −1. A bound isn't a run's energy, but that of the next charge with a weakly bound carrier added. Counted from the valence-band top, the runs put the level (+1/−1) at 3.49 eV.", "F₂ and N₂ are taken as no richer than at 1000 K and 1 bar, and all else is at 0 K. With the Fermi level less than 2.42 eV above the valence-band top its energy is below zero, so it would form until it had pushed the Fermi level back."], "on_the_method": {"known_error": "Twenty donors' levels were 0.15 eV from measured ones on average, but the seven deeper than 0.1 eV were 0.4 off and the worst 1.4; formation energies were 0.5 eV off for Schottky and Frenkel pairs, nearly all in halides, and a like calculation of neutral oxygen vacancies was 0.8 eV off."}}, "run_times": {"this_property": ["Our DFT code, r²SCAN single point (24 atoms, 24 k-points): 17 s on 4 vCPUs (AMD EPYC).", "Our DFT code, HSE06 single point with band energies (24 atoms, 32 k-points, bands at 1 k-point): 1.7 min on 32 vCPUs (AMD EPYC).", "Our DFT code, r²SCAN single point with band energies (24 atoms, 63 k-points, bands at 4 k-points): 26 s on 4 vCPUs (AMD EPYC).", "Our DFT code, r²SCAN DFPT Γ-point phonons, permittivity and Born charges with their ground state (24 atoms, 32 k-points, further k-points of its own for the field's response): 66 s on 16 vCPUs (AMD EPYC).", "pydefect, finite-size charge corrections, 18 runs: 1 to 6 s each on 4 vCPUs (AMD EPYC), summing to 43 s.", "Its runs, timed or not, include those on the perfect crystal, and any on an element, but not those behind its hull of competing phases."]}}